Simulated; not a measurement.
{"formula": "TiTcPtAl", "space_group": "F-43m", "property": "band gap", "method": {"name": "HSE06, without phonons or spin–orbit coupling, but for the values that name the coupling", "program": "dft", "known_error": "In our tests on nine compounds of Pd, Pt or Ir without moments, none an oxide, fluoride or chloride, HSE06 missed the measured gap by 0.3 eV on average, either way."}, "notes": ["The change that spin–orbit coupling makes to the gap is from HSE06 made self-consistent with it.", "The remaining notes are on the crystal's structure and ground state.", "The ground state's two gaps alone don't show whether spin–orbit coupling has inverted the bands."], "structure": {"cell": {"a": 6.129}, "sites": [["Ti", "4a", 0, 0, 0], ["Tc", "4c", 0.25, 0.25, 0.25], ["Pt", "4d", 0.75, 0.75, 0.75], ["Al", "4b", 0.5, 0.5, 0.5]], "relaxed_in": "r²SCAN", "starting_structure": "a calculated one from the Open Quantum Materials Database"}, "values": {"band_gap_eV": 0.72, "gap_type": "direct", "valence_top_at": "Γ", "conduction_bottom_at": "Γ", "least_direct_gap_eV": 0.72, "band_gap_with_spin_orbit_eV": 0.68, "least_direct_gap_with_spin_orbit_eV": 0.68}, "ground_state": {"method": "r²SCAN", "program": "dft", "energy_above_hull_meV_per_atom": 0, "band_gap_eV": 0.26, "band_gap_with_spin_orbit_eV": 0.23, "magnetic_order": "none"}, "run_times": {"this_property": ["HSE06 single point with band energies, 2 runs (4 atoms, 6×6×6 k-mesh, bands at 2 k-points): 12 to 13 s each on 16 vCPUs (Intel Xeon).", "HSE06+SOC single point with band energies, 3 runs (4 atoms, 6×6×6 k-mesh): from 47 s (bands at 7 k-points) to 99 s (bands at 6 k-points) on 16 vCPUs, summing to 3.3 min.", "Together these used 59 vCPU-minutes."]}}